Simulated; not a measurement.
{"formula": "LaBiO2Te", "space_group": "I4mm", "property": "relaxed structure and formation energy", "method": {"name": "r²SCAN", "program": "dft", "known_error": "On oxides and halides in our tests, it missed measured formation enthalpies by 0.07 eV per atom and volumes by 1% on average. Its competing phases and elements may have used any of our builds. Put on one zero, their energies agreed within 0.13 meV per atom in nine of ten, but about one magnetic run in fifty ended in another state."}, "notes": ["A learned potential took the relaxation's first steps, and DFT finished it. No distortion of lower symmetry was looked for, except any that an order of spins or orbitals brings, so the crystal may be unstable against one.", "The values with spin–orbit coupling rest on a further run, with no atom moved. All the others leave it out. In our tests on four compounds of Pb, formation energies lay 0.12 eV per atom below measured enthalpies on average without the coupling, and 0.03 below with it.", "The hull is built from a list of measured and predicted phases of these elements, in the same method. Most of those were relaxed by a learned potential and then loosely by DFT, which in a few left the potential's cell as it was.", "Without spin–orbit coupling, which lowers free atoms of Tl, Pb, Bi and Po, the cohesive energy is too high.", "The formation energy is relative to double hcp La, rhombohedral Bi, O₂ molecules and trigonal Te.", "Our list of phases has no other structure of this formula, so none was compared.", "Without spin–orbit coupling, the gap in r²SCAN of a compound of Pb, Bi or Po can be far wider than the real one, as it is in PbTe and Bi₂Te₃.", "With spin–orbit coupling a gap in r²SCAN is usually too narrow, so it needn't be nearer the real one than the gap without."], "values": {"formation_energy_eV_per_atom": -2.113, "energy_above_hull_meV_per_atom": 51, "cohesive_energy_eV_per_atom": 4.95, "band_gap_eV": 1.15, "gap_is_direct": false, "least_direct_gap_eV": 1.5, "density_g_per_cm3": 7.9, "volume_Å3_per_atom": 21.33, "magnetic_order": "none", "formation_energy_with_spin_orbit_eV_per_atom": -2.023, "band_gap_with_spin_orbit_eV": 0.75, "least_direct_gap_with_spin_orbit_eV": 0.9, "dimensions_of_bonding": 3, "is_polar": true, "nearest_neighbours_Å": {"Bi–O": 2.33, "La–O": 2.4, "La–Te": 3.48}, "neighbours": {"La": "4 O at 2.40 Å and 4 Te at 3.48 Å [LaO₄Te₄ square antiprism]", "Bi": "4 O at 2.33 Å and 4 Te at 3.55 Å", "O": "2 Bi at 2.33 Å and 2 La at 2.40 Å", "Te": "4 La at 3.48 Å and 4 Bi at 3.55 Å"}, "shortest_distances_of_other_pairs_Å": {"La–Bi": 3.75}, "lowest_mixture_of_other_formulas": [{"formula": "La2O3", "space_group": "P-3m1", "share_of_atoms": 0.4, "formation_energy_eV_per_atom": -3.683, "structure_is_from": "the Materials Project"}, {"formula": "Bi2Te3", "space_group": "R-3m", "share_of_atoms": 0.333, "formation_energy_eV_per_atom": -0.271, "structure_is_from": "the Materials Project"}, {"formula": "La3Bi5O12", "space_group": "I-43m", "share_of_atoms": 0.267, "formation_energy_eV_per_atom": -2.251, "structure_is_by_analogy": true}], "energy_above_that_mixture_meV_per_atom": 51}, "structure": {"cell": {"a": 4.068, "c": 12.886}, "sites": [["La", "2a", 0, 0, 0], ["Bi", "2a", 0, 0, 0.3128], ["O", "4b", 0, 0.5, 0.4005], ["Te", "2a", 0, 0, 0.6516]], "relaxed_in": "r²SCAN", "before_relaxation": {"source": "a calculated one from the Open Quantum Materials Database", "space_group": "I4mm", "cell": {"a": 4.059, "c": 12.763}, "sites": [["La", "2a", 0, 0, 0], ["Bi", "2a", 0, 0, 0.3093], ["O", "4b", 0, 0.5, 0.4018], ["Te", "2a", 0, 0, 0.6543]]}}, "notes_on_the_results": {"notes": ["Through its 4 O and 4 Te, La shares faces with 4 La and 1 Bi, edges with 8 Bi, and corners with 4 La and 4 Bi. Through its 4 O and 4 Te, Bi shares faces with 1 La and 4 Bi, edges with 8 La, and corners with 4 La and 4 Bi.", "No moments survive from a start with parallel spins.", "The band gap is indirect, from a point near k = (0.45, 0, 1) to the zone-boundary point k = (0, 0, 1). The least direct gap lies at the zone-boundary point k = (0, 0, 1). Here k is in the reciprocal axes of the conventional cell."]}, "run_times": {"relaxation_and_ground_state": ["The learned potential PET-MAD, first guess at the structure, which DFT may not use (5 atoms): 10 s on 4 vCPUs (Intel Xeon).", "r²SCAN single point, 2 runs (5 atoms): 6 s (75 k-points) and 8 s (100 k-points, spin-polarised) on 4 vCPUs (AMD EPYC).", "r²SCAN relaxation, 2 runs (5 atoms): 10 s (100 k-points, 7 steps) and 15 s (400 k-points, 2 steps) on 4 vCPUs (AMD EPYC).", "r²SCAN single point with band energies, 3 runs (5 atoms, 100 k-points): from 7 s (bands at 10 k-points) to 10 s (bands at 61 k-points) on 4 vCPUs (AMD EPYC), summing to 25 s.", "r²SCAN+SOC single point with band energies (5 atoms, 75 k-points, bands at 9 k-points): 11 s on 4 vCPUs (AMD EPYC).", "r²SCAN+SOC single point with band energies (5 atoms, 75 k-points, with a search for the band edges over many further k-points): 9 s on 16 vCPUs (AMD EPYC).", "Together these used 8.1 vCPU-minutes."]}}